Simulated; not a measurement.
{"formula": "NiPd5", "space_group": "P4/mmm", "property": "magnetic moments under pressure", "method": {"name": "r²SCAN, from cells of slightly less and more volume with the shape and atoms relaxed, at 0 K", "program": "dft", "known_error": "In our tests of r²SCAN on three strongly magnetic metals, the net moment's fall with pressure was within 12% of the measured one in two of them, but three times too small in YFe₂, and in 29 crystals whose d ln m/d ln V was 1 or more, another meta-GGA found no magnetic order in half, and typically differed by a factor of two in the rest."}, "notes": ["The remaining notes are on the crystal's structure and ground state.", "r²SCAN can give a metal moments that are too large, or that the real one lacks, and can choose the wrong order."], "caution": "Some of these results are doubtful; see the notes after them.", "values": {"log_moment_slope_with_log_volume": 0.79, "hydrostatic_bulk_modulus_GPa": 185}, "structure": {"cell": {"a": 2.748, "c": 11.352}, "sites": [["Ni", "1a", 0, 0, 0], ["Pd", "1d", 0.5, 0.5, 0.5], ["Pd", "2g", 0, 0, 0.3253], ["Pd", "2h", 0.5, 0.5, 0.1484]], "relaxed_in": "r²SCAN", "starting_structure": "a calculated one from the Alexandria database"}, "ground_state": {"method": "r²SCAN", "program": "dft", "energy_above_hull_meV_per_atom": 2, "magnetic_order": "ferromagnetic"}, "notes_on_the_results": {"notes": ["With 2% less and more volume (steps of 0.02 in ln V), and the shape and atoms relaxed, in the same magnetic order, the pressure changes by +3.90 and −3.49 GPa, which is a bulk modulus of 185 GPa. Each 1% of volume changes a by 0.34% and c by 0.31%.", "The integral of the spin density's size, which is 0.49 μB per atom, changes by −1.53% when squeezed and by +1.63% when stretched, so d ln m/d ln V is 0.79. The net moment changes by −0.037 and +0.040 μB per formula unit.", "Its elastic constants didn't settle whether the structure is mechanically stable, and these results are for it with its symmetry kept."]}, "run_times": {"this_property": ["r²SCAN relaxation in a fixed cell, 7 runs (6 atoms, 972 k-points, spin-polarised): from 10 s (1 step) to 18 s (3 steps) on 16 vCPUs (AMD EPYC), summing to 1.7 min."]}}